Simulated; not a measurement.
{"formula": "BaCoNpO6", "space_group": "P312", "property": "Mössbauer parameters", "of": {"nucleus": "237Np"}, "method": {"name": "r²SCAN", "program": "dft", "known_error": "In our tests its isomer shifts missed 6 measured ones by 6 mm/s on average, of a range of 92."}, "notes": ["The isomer shift is against NpAl₂, from the density at the nucleus by a straight line that is fitted to the measured shifts of 6 sites. So few sites, of which only one is in a metal, make the known error itself unsure. The one of Np(VI) was missed by 16 mm/s when it was left out of the fit. We haven't compared this nucleus's calculated couplings with measured ones.", "Spin–orbit coupling is left out, which can move the gradients at and beside Np. In our tests it moved some heavy elements' by next to nothing, and Bi's in Bi₂Se₃ by over half.", "The remaining notes are on the crystal's structure and ground state.", "With spin–orbit coupling a gap in r²SCAN+U is usually too narrow, so it needn't be nearer the real one than the gap without."], "structure": {"cell": {"a": 5.183, "c": 5.889}, "sites": [["Ba", "1a", 0, 0, 0], ["Co", "1d", "1/3", "2/3", 0.5], ["Np", "1f", "2/3", "1/3", 0.5], ["O", "6l", 0.0136, 0.3796, 0.6859]], "relaxed_in": "r²SCAN+U (U = 2.3 eV on Co and 1 eV on Np)", "starting_structure": "a calculated one from the Alexandria database"}, "values": {"sites": {"Np": {"isomer_shift_mm_per_s": -80, "quadrupole_coupling_mm_per_s": null}}}, "ground_state": {"method": "r²SCAN+U", "program": "dft", "energy_above_hull_meV_per_atom": 150, "magnetic_order": "none"}, "notes_on_the_results": {"notes": ["The parameters are for atoms at rest. They are calculated with harder PAW data than usual. Velocities are for the γ ray of 59.54 keV. They are calculated without the U, on the structure that r²SCAN+U gave. The coupling is eQVzz, for the ground level's tabulated quadrupole moment Q of +3886 mb (Stone, IAEA, INDC(NDS)-0833, 2021).", "At Np the calculation gives a quadrupole coupling eQVzz of +60.36 mm/s, from Vzz = +30.8 along c and η = 0, with Vzz in 10²¹ V/m².", "No quadrupole coupling is given as a value, since the f shell may be partly filled, and this calculation can't be relied on for which of its orbitals are filled."]}, "run_times": {"this_property": ["r²SCAN single point, 2 runs (9 atoms): 11 s (81 k-points) and 27 s (7×7×7 k-mesh) on 4 vCPUs (Intel Xeon).", "r²SCAN single point with electric field gradients (9 atoms, 7×7×7 k-mesh, 800 eV cutoff): 51 s on 4 vCPUs (Intel Xeon).", "Together these used 5.9 vCPU-minutes."]}}